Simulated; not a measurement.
{"step": "Ir(EtCp)(chd)* + O* → Ir(cyclo[C(CHCH3)CHCHCHCH])(chd)* + OH*", "covered_by": "O*, 8 in the cell, or 5.0 a nm²", "abbreviations": {"EtCp": "ethylcyclopentadienyl, C7H9", "chd": "1,3-cyclohexadiene, C6H8"}, "face": "Ir(111)", "about": "Part of a network of reactions for the thermal atomic layer deposition of Ir on itself. The slab was cut from the crystal at rev-vdW-DF2's lattice (a = 3.859 Å), and is 11.1 Å thick, with its lowest 67% of atoms held. In rev-vdW-DF2's tests of this slab with Cl, CO and an adatom, a finer k-mesh than the energies' moved an energy of adsorption by up to 0.02 eV (1.0%), a wider cell (where the site was the same) by 0.05 eV (2.3%), and more held layers by 0.06 eV (2.9%), where the percentages are of those energies' mean size.", "method": "Plane-wave PAW DFT in our DFT code. rev-vdW-DF2 made the structures and vibrations, from starts that learned potentials proposed, and r²SCAN+rVV10, optB88-vdW and RPBE are single points on those structures. optB88-vdW is close kin to rev-vdW-DF2, so their agreement shows little. RPBE has no dispersion, so it binds large fragments too weakly, to the slab and to each other. A star marks what is adsorbed. Energies are electronic, with no zero-point energy unless they say so. PET-MAD ran with D3 dispersion. The slab is Ir150, with its lowest 100 atoms held, in a cell of 1.61 nm² by 32.5 Å, with a dipole correction. Its k-mesh is 2×2 shifted for structures and 3×3 shifted for energies, which are extrapolated from a Gaussian smearing of 0.2 eV. Each energy had a search for lower electronic states. rev-vdW-DF2's also tested for a magnet, and the other methods have spin only where it found one. In a bond or a structure the slab's atoms are marked (s) and the layer's (l), and z is from the slab's highest atom under the layer alone. Atoms count as bonded within 1.22 times the sum of their covalent radii plus 0.1 Å, and hollows of different stacking aren't told apart. Wavenumbers are with the slab held still, so by the reduced mass the stretch of a bond to one of its atoms is too low, by up to about half where that atom is much the lighter. The layer is held still too, so the stretch of a heavy atom's bond to one of its light atoms can be several times too low. The layer's copies are spectators, and whatever the equation names is added to them. Every structure has that same count, which stay whole on the slab but are arranged anew, and its energy is taken against the layer alone, as its own search arranged it, which needn't be the lowest way. What is added can squeeze the spectators into the rest of a small cell, which can cost more than on a wide face at this coverage. Only a metal atom that is added, bare or in a complex, may bond to spectators, and not if one of its ligands is their like. Any other bond to one counts as another species, and so as another step. Whether such a layer would form, or last at a process's temperature, isn't tested here. Each reactant and product is at its lowest found, in a cell of its own with the whole layer. But Ir(EtCp)(chd)* was sought by landing the free molecule, so a lower form may lie behind a barrier. A path may pass through such a form, and the values still count from the given one.", "the_layer_alone_in_rev-vdW-DF2": {"copies_by_their_bonds": {"O to 3 Ir": 8}}, "search": "The learned potential PET-MAD began 18 scans and 40 guesses with the bonds half made, tried tops in 64 further arrangements of the spectators, and refined the lowest. DFT tried 3 of its lowest paths, and a lower one may exist. Moves between sites, of the spectators too, are taken to be faster than the step.", "known_errors": ["Against 15 barriers of small molecules on Ru, Rh, Ir and NiAl, derived from measurements (three are those of functionals that match molecular beams, one of them RPBE), the mean absolute error was 0.41 eV (46% of the mean size) in rev-vdW-DF2, 0.50 (55%) in r²SCAN+rVV10, 0.35 (39%) in optB88-vdW and 0.16 (18%) in RPBE. On average rev-vdW-DF2 put the 7 from the gas 0.56 eV (77%) too low, the 5 splittings on the surface 0.29 eV (31%) too low and the 3 recombinations 0.28 eV (22%) too high. In rev-vdW-DF2, 29 differences between them of over 0.2 eV (0.87 on average) were 58% off, and 86% had the right sign. So rev-vdW-DF2 missed our pass mark (0.2 eV and 25%, with differences under 50% off and 85% right in sign). RPBE met it. Trends between faces are barely tested. No measured case had a halogen, a precursor or a large ligand, or was on Mo or a silicide.", "In all 26 whole reactions that were checked against tabulated enthalpies (of metal halides, carbonyls and RuO₄), all four methods put the way from the gaseous precursor to the film too far uphill, by a mean 1.6 to 1.9 eV a molecule (47% to 57% of the mean size). Their spread doesn't show this error, and how it's shared among the steps is unknown.", "That check is of clean faces. Among spectators only two values were checked, water's binding among O on Ru and CO's barrier to burning among O on Rh (with 0.44 of a layer, against the measured 0.5), and the mean absolute error was 0.18 eV (20% of the mean size) in rev-vdW-DF2, 0.33 (37%) in r²SCAN+rVV10, 0.18 (21%) in optB88-vdW and 0.27 (30%) in RPBE. These are too few for a pass.", "A lower arrangement may exist. A fragment that is no step's reactant has seldom had such a start.", "Of 161 random states and tops on covered faces, a search twice as long from another seed found one lower by over 0.1 eV for 29 (18%), by 1.12 eV at most, and only a higher one for 25. It found one for 1 of the 2 that had none.", "In 14 random cases with no spin in the narrower cells, VASP's r²SCAN+rVV10 gave the saddles' heights over their two ends within 0.008 eV of this program's on average (1.0% of their mean size), and 0.04 eV at worst."], "outcome": "The top is a saddle that was converged on DFT's forces, with a negative curvature along its mode. DFT relaxations from its two sides gave the structures before and after it. Those could stop at 0.05 eV/Å, so either may be a shelf and no true minimum.", "top_above_the_reactants_eV": {"covered": {"rev-vdW-DF2": 1.19, "r²SCAN+rVV10": 1.28, "optB88-vdW": 1.22, "RPBE": 1.34, "range": "0.15 eV, 12% of their mean size (0.09 eV without RPBE)"}, "clean": {"rev-vdW-DF2": 1.34, "r²SCAN+rVV10": 1.56, "optB88-vdW": 1.34, "RPBE": 1.09}}, "rise_of_the_top_from_the_clean_face_eV": {"rev-vdW-DF2": 0.15, "r²SCAN+rVV10": 0.09, "optB88-vdW": 0.12, "RPBE": 0.29, "range": "0.20 eV, 123% of their mean size (0.06 eV without RPBE)", "signs": "agree"}, "rates": {"about": "By transition-state theory, at kT/h over the highest in free energy of the top and the two sides, with no tunnelling, diffusion or count of equivalent paths. Where two fragments meet, a constant is per site, and is to be multiplied by both coverages. The adsorbate's atoms vibrate harmonically on a rigid slab, with imaginary modes and those under 50 cm⁻¹ raised to that, which understates the entropy of what is loosely bound. They leave out the layer's own vibrations and the entropy of its arrangements. The products apart have no energy here, so no rise to them is counted.", "°C": [200, 300, 400], "forward": {"rev-vdW-DF2_zero_point_change_to_the_top_eV": -0.19, "rev-vdW-DF2_prefactor_over_the_top_at_300_°C_per_s": "7.9e+12", "log10_rate_constant_per_s": {"rev-vdW-DF2": [2.2, 4.1, 5.5], "r²SCAN+rVV10": [1.2, 3.3, 4.8], "optB88-vdW": [1.8, 3.8, 5.2], "RPBE": [0.5, 2.7, 4.3], "range": [1.7, 1.4, 1.2], "range_without_RPBE": [1.0, 0.8, 0.7]}}}, "in_rev-vdW-DF2": {"apart": {"Ir(EtCp)(chd)*": "C to 1 Ir", "O*": "O to 3 Ir"}, "along_the_path": {"before": {"eV_against_the_top_on_the_structures_mesh": -1.0, "parting_C6–H8_Å": 1.1, "forming_H8–O32_Å": 2.26, "bonded": "C to 1 Ir; O to 3 Ir"}, "top": {"eV_against_the_top_on_the_structures_mesh": 0.0, "parting_C6–H8_Å": 1.43, "forming_H8–O32_Å": 1.17, "bonded": "C to 1 Ir; O to 2 Ir"}, "after": {"eV_against_the_top_on_the_structures_mesh": -0.5, "parting_C6–H8_Å": 2.58, "forming_H8–O32_Å": 0.98, "bonded": "O to 2 Ir"}}, "at_the_top": {"bonds_to_the_slab_Å": {"C14–Ir(s)": [2.44], "O32–Ir(s)": [2.07, 2.11]}, "own_bonds_Å": {"C2–C6": 1.51, "Ir1–C9": 2.27, "C6–C9": 1.43, "Ir1–C10": 2.19, "C9–C10": 1.46, "Ir1–C12": 2.25, "C10–C12": 1.42, "Ir1–C14": 2.38, "C12–C14": 1.46, "Ir1–C16": 2.2, "C9–C16": 1.45, "C14–C16": 1.46, "Ir1–C18": 2.13, "Ir1–C20": 2.14, "C18–C20": 1.44, "Ir1–C22": 2.17, "C20–C22": 1.43, "C22–C24": 1.52, "C24–C27": 1.54, "Ir1–C30": 2.14, "C18–C30": 1.44, "C27–C30": 1.52, "H8–O32": 1.17}, "bader_charge_e": -0.08, "bader_charges_e": {"Ir1": 0.52, "C2": 0.03, "C6": -0.09, "C9": -0.07, "C10": -0.1, "C12": -0.07, "C14": -0.12, "C16": -0.13, "C18": -0.1, "C20": -0.09, "C22": -0.09, "C24": 0.06, "C27": 0.06, "C30": -0.07, "O32": -0.84}, "work_function_eV": {"the_layer_alone": 6.11, "with_it": 4.37}, "wavenumbers_cm-1": "1148i 25 26 44 50 54 58 70 114 123 133 149 159 216 227 237 276 308 321 365 381 393 412 440 452 501 512 552 567 605 617 651 755 786 819 828 830 842 856 859 864 870 881 897 904 935 978 992 992 996 1006 1016 1041 1050 1055 1081 1102 1129 1147 1167 1173 1187 1216 1226 1242 1278 1301 1306 1316 1340 1354 1381 1386 1399 1416 1419 1427 1441 1449 1477 2896 2905 2920 2945 2962 2981 2997 3016 3048 3056 3059 3083 3100 3136 3149 3150", "to_the_nearest_spectators_Å": ["H13–O(l) 2.53", "H17–O(l) 2.59", "O32–O(l) 2.89"], "structure_Å": "Ir1 0.00 0.00 4.71; C2 2.83 -2.70 3.65; H3 3.29 -2.14 2.81; H4 3.13 -2.19 4.59; H5 3.28 -3.70 3.65; C6 1.34 -2.78 3.52; H7 0.83 -3.50 4.18; H8 1.17 -3.60 2.35; C9 0.57 -1.61 3.22; C10 -0.88 -1.47 3.34; H11 -1.56 -2.26 3.63; C12 -1.26 -0.19 2.86; H13 -2.28 0.19 2.79; C14 -0.07 0.51 2.39; H15 -0.03 1.61 2.34; C16 1.06 -0.31 2.80; H17 2.10 -0.04 2.68; C18 -0.99 0.88 6.38; H19 -1.98 1.31 6.28; C20 0.20 1.64 6.07; H21 0.13 2.66 5.69; C22 1.42 0.89 6.09; H23 2.30 1.39 5.67; C24 1.69 -0.12 7.19; H25 2.51 -0.78 6.87; H26 2.06 0.42 8.09; C27 0.43 -0.94 7.52; H28 0.61 -2.01 7.36; H29 0.15 -0.83 8.58; C30 -0.74 -0.51 6.65; H31 -1.62 -1.16 6.69; O32 1.15 -4.43 1.53; Ir(s) -0.13 0.50 -0.06; Ir(s) -0.08 -4.16 -0.11; Ir(s) 2.56 -4.13 -0.01; O(l) -2.82 2.12 1.24; O(l) 2.51 2.07 1.23; O(l) 3.97 -5.02 1.21"}}, "notes": ["Some of the clean face's values are from a cell of another width."], "doubts": ["Some of these results are doubtful; see the notes after them."], "notes_on_the_results": {"doubts": ["In rev-vdW-DF2 1 of 5 starts of Ir(EtCp)(chd)* didn't stay as they were. The lowest of those became IrH(cyclo[CCHCH2CH2CHCH])(EtCp)*, 0.15 eV below the given state, which may be short-lived."]}, "run_times": ["a search for a fragment's layers with the learned potential PET-MAD (179 atoms): 2,130 s on 16 vCPUs (AMD EPYC).", "anneals by molecular dynamics, and relaxations with a learned potential, and not DFT (158 atoms): 141 s on one shared H100.", "relaxations with a learned potential, and not DFT (158 atoms): 1 s on one shared H100.", "rev-vdW-DF2 relaxation of a slab in our DFT code, 4 runs (158 atoms): 162 to 243 s each on 16 vCPUs (AMD EPYC).", "a run of our DFT code that needed more memory, 3 runs (158 to 190 atoms): 204 to 1,647 s each on 16 vCPUs (AMD EPYC, Intel Xeon).", "rev-vdW-DF2 single point on a slab in our DFT code, with a search for lower electronic states, 3 runs (158 to 190 atoms): 683 to 811 s each on 32 vCPUs (AMD EPYC).", "a search for a fragment's poses with the learned potential PET-MAD (181 atoms): 1,815 s on 16 vCPUs (AMD EPYC).", "a search for a step's saddles with the learned potential PET-MAD, 2 runs (182 to 190 atoms): 4,511 to 4,958 s each on 16 vCPUs (AMD EPYC).", "a search for a fragment's poses among spectators with the learned potential PET-MAD (189 atoms): 1,048 s on 16 vCPUs (AMD EPYC).", "rev-vdW-DF2 search for a saddle and its ends in our DFT code, with the learned potential PET-MAD choosing the steps (190 atoms): 14,247 s on 16 vCPUs (Intel Xeon).", "r²SCAN+rVV10 single point on a slab in our DFT code, with a search for lower electronic states, 2 runs (158 to 190 atoms): 733 to 1,415 s each on 16 vCPUs (AMD EPYC).", "optB88-vdW single point on a slab in our DFT code, with a search for lower electronic states, 2 runs (158 to 190 atoms): 217 to 306 s each on 16 vCPUs (AMD EPYC).", "RPBE single point on a slab in our DFT code, with a search for lower electronic states, 2 runs (158 to 190 atoms): 166 to 306 s each on 16 vCPUs (AMD EPYC, Intel Xeon).", "rev-vdW-DF2 single point on a slab in our DFT code, with a search for lower electronic states (158 atoms): 92 s on 16 vCPUs (AMD EPYC).", "rev-vdW-DF2 force constants of an adsorbate by finite differences in our DFT code, 6 runs (190 atoms): 2,460 to 4,493 s each on 16 vCPUs (AMD EPYC, Intel Xeon)."]}